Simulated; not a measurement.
{"material": "amorphous Hf₂Ta₂O₉ on monolayer MoS₂", "family": "amorphous insulators on monolayer channels", "design": {"channel": "MoS2", "host": "Ta", "guest": "Hf", "share": 0.5, "nitrogen": 0}, "what": "band alignment of amorphous Hf₂Ta₂O₉ and monolayer MoS₂, as the mean of 16 stacks", "method": "A stack is periodic, with one perfect trigonal prismatic sheet of 12 formula units between the two faces of a film of the insulator. The film was melted and quenched alone by the learned potential PET-MAD, with every mass set to 25 u, and four hydrogens on each face, which extra anions balance (two H₂O in an oxide). Restraints kept it within 21 Å, the anions apart, and each hydrogen on an anion near its face. That potential, with D3's dispersion, laid the sheet on the film and set the stack's height. Then r²SCAN+rVV10 relaxed its atoms for up to about eight steps at Γ, and r²SCAN at one other k-point lined up the sheet and the film's middle by the potentials at their atoms. The insulator's edges are medians over 6 cells of the glass alone, which PET-MAD quenched and r²SCAN relaxed. They are from PBE0 with 1/ε∞ of exact exchange, in one snapshot of PET-MAD's zero-point and 300 K vibrations. The sheet is cut from the 2H crystal, as r²SCAN+rVV10 relaxes that. Its edges are the free sheet's in HSE06, each moved as spin–orbit coupling moves r²SCAN's. The code is our DFT code, but for the crystal, the spin–orbit shifts and the glass's ε∞, which are VASP's. The optical permittivity is from r²SCAN in VASP.", "check_against_measurements": {"summary": "This method failed its check, against 20 barriers for holes by photoemission on MoS₂ and WS₂ of one or more layers. A change of insulator was 1.31 eV off (root mean square), where 0.5 was allowed and predicting no change gives 1.28. The values were 1.0 eV off, and the worst, one each of TiO₂ and ZnO, 2.5 eV. Three changes of channel on silica were 0.95 eV off, against 0.57. Six conduction edges by internal photoemission were from 0.4 eV too low to 1.4 eV too high. These figures are from before hydrogen was tethered to the anions in the melt. The channel's gap, which the barrier for electrons subtracts, is unchecked, as are the density, the permittivity and the bonds.", "properties": {}}, "caveats": ["The barriers rest on the dipoles of the film's faces, which the potential and the assumed amount of hydrogen set, and the standard errors leave that out. The potential feels no long-range field, and nothing keeps a film unpolarised. So a stack's barriers are for the film's middle, between faces whose own can differ by 2 eV. An insulator that is grown on a sheet may meet it quite differently, and its screening of the sheet's gap isn't included.", "A stack has a gap if r²SCAN gives it over 0.3 eV at its one k-point. The others are averaged in, and the mean is unsound if they are the majority.", "By our own rule, a cell is partly crystallised if its cations' strongest Bragg peak is over half a perfect crystal's. Glassy ones have 0.15 to 0.4 of it, and some lie between.", "The hybrid's gaps of these glasses can miss those of real films by about 2 eV either way. Silica's is 9.9 eV against a measured 8.9 (Afanas'ev and Stesmans, 2000).", "The quick quench leaves defects in some films, such as molecules of water, or silicon with under four anions."], "against_photoemission": "This very pair wasn't compared. In the check's Hf₀.₆₄Al₀.₃₆O₁.₈₂ on multilayer MoS₂, the barrier for holes is 0.34 eV below one group's measured value. In the check's HfO₂ on multilayer MoS₂, the barrier for holes is 0.19 eV above the median of 2 series of measurements (whose values span 0.2 eV). This design may miss by another amount.", "percent_of_stacks_with_a_gap": 100.0, "channel_gap_ev": 2.088, "values": {"electron_barrier_ev": 1.535, "hole_barrier_ev": 2.255, "insulator_gap_ev": 5.878, "density_g_cm3": 7.559, "optical_permittivity": 3.904}, "standard_errors_of_sampling": {"electron_barrier_ev": 0.112, "hole_barrier_ev": 0.088, "insulator_gap_ev": 0.09, "density_g_cm3": 0.153, "optical_permittivity": 0.084}, "standard_deviation_between_stacks_ev": 0.337, "with_the_glass_edges_from": {"r2scan": {"electron_barrier_ev": 0.917, "hole_barrier_ev": 1.286}, "hse06": {"electron_barrier_ev": 1.237, "hole_barrier_ev": 1.968}, "dielectric_dependent_pbe0_at_rest": {"electron_barrier_ev": 1.661, "hole_barrier_ev": 2.382}}, "partly_crystallised_but_counted_with_the_rest": {"stacks": "0 of 16", "cells_of_the_glass": "0 of 6"}, "estimate_for_four_sheets": {"how": "No such stack was calculated. Four free sheets' edges are placed by the potentials at their outermost sheet's atoms, in the monolayer's line-up. They are from a 6×6 k-mesh, which can widen the gap by about 0.1 eV.", "electron_barrier_ev": 1.543, "hole_barrier_ev": 2.795, "channel_gap_ev": 1.541}, "definitions": "The barrier for holes is the channel's valence edge less the insulator's, and that for electrons is the insulator's conduction edge less the channel's. By our own rule, the glass's valence edge passes over one filled level for every 20 anions, which in oxides usually puts it 0.2 to 0.7 eV under the highest, and with nitrogen can put it further. Its conduction edge passes over up to as many empty levels that are spread over fewer than ten atoms.", "run_times": ["r²SCAN and HSE06 on the channel in our DFT code, 2 runs (3 to 12 atoms): 8 to 30 s each on 16 vCPUs (AMD EPYC, Intel Xeon).", "melt, quench and vibrations of the glass with PET-MAD, 6 runs (104 atoms): 1,534 to 1,599 s each on 4 vCPUs (AMD EPYC).", "r²SCAN relaxation of the glass in our DFT code, 6 runs (104 atoms): 231 to 659 s each on 16 vCPUs (AMD EPYC, Intel Xeon).", "levels of the glass in our DFT code, once with HSE06 and twice with dielectric-dependent PBE0, 6 runs (104 atoms): 315 to 992 s each on 16 vCPUs (AMD EPYC, Intel Xeon).", "melt and quench of the film with PET-MAD, 16 runs (116 atoms): 1,601 to 2,113 s each on 4 vCPUs (AMD EPYC).", "relaxation of the sheet on the film with PET-MAD and D3, 16 runs (152 atoms): 332 to 629 s each on 4 vCPUs (AMD EPYC).", "r²SCAN+rVV10 relaxation of the stack in our DFT code, 16 runs (152 atoms): 73 to 117 s each on 16 vCPUs (AMD EPYC)."]}